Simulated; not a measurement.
{"material": "amorphous SiO₂/largely crystalline HfO₂ with an oxide layer of 50% In and 50% Nb", "family": "dipole layers between amorphous silica and largely crystalline hafnia", "design": {"dopant": "Nb", "codopant": "In", "share": 50}, "added_cations_1e14_per_cm2": {"In": 3.63, "Nb": 3.63}, "method": "Learned potentials made this structure. NEP89 quenched the two films, and PET-MAD relaxed them, and then, with every mass set to 25 u, melted the middle of the stack at 5000 K, held it at 3200 K for 4.5 ps, cooled it to 1400 K in 9 ps and then to 100 K, and relaxed it. r²SCAN at 500 eV (PAW, Γ point, dipole correction) then relaxed it for up to 12 steps, towards 0.12 eV/Å. Atoms tagged 0 stayed where the potentials put them, and those tagged 2 moved as one body. The undoped stacks' and crystalline oxides' values were calculated beforehand in the DFT code, with the same PAW files. A threshold shift is the vacuum step of a blank, which is the same stack with a layer of HfO₂, less this stack's.", "check_against_measurements": "This method missed its check: for six elements, differences between mean shifts were 0.32 V off, where 0.25 was allowed and predicting no change gives 0.44. That supports a large change's direction, and not its size. The other quantities are unchecked. No measured shift was compared for In. No measured shift was compared for Nb.", "limits": "There is no silicon channel, gate metal or fixed charge, and the layer was put at the interface by hand. The potentials have no explicit long-range electrostatics. PET-MAD's energies favour large dipoles more than r²SCAN's do, so it probably exaggerates differences between layers. The slab's free faces can set its gap. The melt's height is fixed by an assumed volume for each oxide, which the added thickness mostly repeats.", "note": "This is one small glass. Its step scatters from glass to glass by 0.6 to 1.2 V, depending on the layer, so only the mean of many is a prediction. A state's shares are as the DFT code divides it among the atoms, and another division would give other shares.", "zero_of_the_shifts": "The blank only adds HfO₂ to HfO₂, which should shift nothing, yet its vacuum step lies 0.26 ± 0.05 V from that of the stack with no layer, for an unknown cause. So the zero of these shifts is unsure by about that much, and those from the blank were mostly more negative than the measured ones. This layer's mean shift is negative from the blank and positive from the stack with no layer, so the calculation doesn't show which way it moves a threshold.", "threshold_shift_of_all_cells_V": {"mean": -0.036, "standard_error": 0.068, "cells": 126, "mean_from_the_stack_with_no_layer": 0.229}, "r2SCAN": {"vacuum_step_hafnia_less_silica_eV": -0.752, "slab_gap_eV": 2.643, "highest_filled_state_shares": {"O": 0.96, "Si": 0.0, "Hf": 0.04, "In": 0.0, "Nb": 0.0}, "lowest_empty_state_shares": {"O": 0.46, "Si": 0.0, "Hf": 0.1, "In": 0.34, "Nb": 0.09}, "threshold_shift_V": -1.089, "largest_force_left_eV_per_angstrom": 0.093, "dopants": {"In": {"effective_coordination_number": 4.3, "oxygen_bond_angstrom": 2.108, "share_of_its_oxygens_on_Si": 0.41, "share_of_its_oxygens_on_Hf": 0.53}, "Nb": {"effective_coordination_number": 4.34, "oxygen_bond_angstrom": 1.913, "share_of_its_oxygens_on_Si": 0.21, "share_of_its_oxygens_on_Hf": 0.68}}, "Si_O_Si_bridges": 41, "oxygens_on_one_Si": 14, "O_O_bonds": 0}, "structure_from_the_learned_potentials": {"cell_angstrom": [10.5, 10.5, 30.0], "elements": "O Si O Si O O Si Si O Si O Si O O O O Si O O O O Si Si O O O Si O O O O O Si O O O O Si O O O O Si O O Si Si Si O O O Si O O Si O O O O O O Si Si O O O O O Si Si Si Si O Hf O O Hf O O O Hf Hf O O O Hf O Hf O Hf O O Hf O O O O Hf O O O O O Hf Hf O O Hf Hf O O Hf Hf O Hf O O Hf O O O O O O O O Hf O Hf O Hf O O O O O O Hf O O O Hf Hf Hf In Nb O In O O O In O Nb O O O In O O Nb O O O O O Nb O", "tags": "001110000111110001010111100110010101011101101011111100110110000000000011112222222112121111212222121111112121222222222121111222211122121211112111111111111111111111111111", "positions_angstrom": [[10.264, 2.8, 5.659], [2.263, 7.018, 7.203], [4.417, 3.797, 10.652], [8.866, 1.182, 10.976], [3.587, 6.921, 11.223], [3.798, 2.827, 8.448], [10.419, 5.594, 7.699], [8.931, 3.667, 6.168], [3.517, 6.931, 6.2], [3.832, 6.124, 12.625], [4.627, 1.118, 10.328], [3.699, 2.468, 10.023], [6.572, 3.703, 11.984], [8.865, 1.794, 14.904], [2.628, 7.058, 8.784], [5.298, 7.05, 8.024], [6.586, 6.3, 8.616], [10.309, 0.396, 10.958], [7.691, 7.498, 8.681], [9.055, 6.428, 10.856], [1.378, 5.684, 7.02], [2.131, 1.107, 14.391], [8.114, 0.832, 13.747], [9.145, 2.53, 10.144], [1.853, 9.958, 14.154], [4.754, 1.205, 6.507], [3.985, 2.627, 6.844], [7.488, 0.465, 10.413], [1.14, 2.067, 13.57], [5.816, 10.239, 8.477], [1.142, 0.468, 6.289], [2.958, 4.847, 12.922], [9.658, 3.0, 8.729], [3.723, 1.45, 14.082], [2.437, 2.69, 6.295], [2.233, 2.357, 10.627], [10.167, 6.987, 8.475], [6.026, 3.9, 10.462], [6.451, 2.616, 9.497], [6.484, 0.909, 13.825], [7.506, 3.908, 5.381], [1.552, 8.665, 10.784], [6.115, 0.96, 9.636], [3.308, 9.922, 7.599], [9.781, 10.487, 18.491], [5.055, 7.336, 6.437], [0.396, 9.621, 10.121], [9.054, 7.406, 9.561], [6.408, 5.421, 9.989], [8.666, 9.858, 13.565], [9.474, 8.867, 10.009], [10.314, 6.118, 11.874], [1.452, 8.335, 6.695], [1.031, 9.946, 8.696], [2.236, 7.218, 10.368], [7.91, 5.02, 13.724], [5.306, 8.948, 6.213], [1.152, 6.113, 10.896], [5.423, 5.902, 12.889], [5.923, 6.235, 5.571], [10.247, 4.506, 8.881], [1.723, 9.815, 7.274], [6.281, 4.722, 6.142], [6.855, 5.044, 7.632], [4.933, 3.802, 6.214], [8.547, 2.899, 7.55], [9.44, 5.187, 6.477], [0.447, 2.175, 8.144], [0.943, 2.064, 6.574], [4.836, 10.209, 7.172], [5.089, 0.698, 14.642], [6.406, 4.666, 13.288], [6.14, 6.128, 16.408], [9.407, 3.796, 14.238], [0.621, 6.375, 24.555], [0.616, 8.816, 24.617], [9.37, 2.428, 24.194], [2.366, 6.424, 22.597], [4.116, 6.373, 24.554], [2.368, 1.176, 22.613], [2.367, 7.67, 24.186], [9.538, 1.235, 16.846], [1.674, 8.989, 18.182], [9.367, 9.149, 22.804], [7.142, 8.071, 20.754], [5.87, 2.428, 24.194], [4.058, 10.405, 21.011], [5.95, 1.756, 17.928], [3.92, 8.062, 16.577], [2.468, 9.378, 19.91], [5.864, 6.428, 22.596], [7.668, 0.074, 20.973], [0.62, 5.011, 23.078], [2.368, 3.894, 22.797], [7.618, 8.816, 24.619], [0.618, 3.573, 24.613], [5.199, 2.629, 19.808], [9.367, 7.672, 24.187], [8.53, 4.259, 16.124], [0.454, 4.48, 15.1], [6.057, 10.467, 18.711], [2.246, 7.349, 20.157], [4.235, 5.647, 18.551], [8.422, 6.74, 20.366], [4.118, 10.263, 23.095], [0.798, 10.214, 20.906], [9.37, 6.424, 22.6], [0.032, 3.892, 19.253], [7.619, 10.264, 23.097], [5.869, 3.899, 22.8], [7.619, 1.131, 24.572], [2.368, 2.426, 24.195], [0.618, 10.263, 23.095], [9.372, 3.894, 22.795], [7.621, 5.01, 23.076], [0.621, 1.129, 24.571], [4.116, 8.815, 24.615], [9.496, 0.552, 20.422], [4.119, 1.129, 24.57], [5.39, 1.043, 16.168], [4.027, 4.92, 20.903], [4.072, 2.998, 17.17], [2.149, 3.257, 19.546], [5.869, 9.153, 22.807], [7.621, 3.573, 24.609], [5.868, 1.18, 22.613], [5.867, 7.671, 24.186], [9.677, 7.858, 19.36], [10.346, 8.628, 17.663], [9.043, 5.151, 18.771], [4.118, 5.01, 23.078], [2.367, 9.149, 22.804], [7.417, 4.96, 20.908], [9.369, 1.175, 22.614], [0.336, 2.65, 17.607], [7.616, 6.376, 24.55], [0.74, 5.058, 20.819], [2.351, 2.147, 17.694], [3.413, 5.312, 15.87], [1.858, 1.229, 15.996], [4.117, 3.572, 24.611], [5.102, 7.301, 18.002], [5.936, 9.613, 20.442], [5.779, 4.586, 19.804], [1.403, 5.83, 16.186], [8.021, 5.636, 17.177], [9.632, 2.44, 20.133], [3.374, 1.982, 20.735], [9.182, 7.01, 16.727], [8.596, 1.754, 12.475], [4.583, 9.642, 14.514], [10.303, 8.832, 14.244], [10.299, 4.537, 12.408], [2.419, 5.593, 19.97], [7.876, 1.754, 17.604], [1.244, 7.857, 15.708], [9.836, 9.854, 16.068], [1.672, 3.513, 12.175], [5.68, 3.947, 14.624], [2.84, 0.758, 18.958], [3.119, 8.553, 14.988], [1.43, 5.385, 18.248], [6.855, 6.47, 18.801], [3.356, 7.245, 13.769], [10.417, 7.169, 13.075], [6.319, 3.986, 17.862], [4.967, 4.513, 16.285], [4.485, 8.419, 19.482]]}, "structure_after_r2SCAN": {"cell_angstrom": [10.5, 10.5, 30.0], "elements": "O Si O Si O O Si Si O Si O Si O O O O Si O O O O Si Si O O O Si O O O O O Si O O O O Si O O O O Si O O Si Si Si O O O Si O O Si O O O O O O Si Si O O O O O Si Si Si Si O Hf O O Hf O O O Hf Hf O O O Hf O Hf O Hf O O Hf O O O O Hf O O O O O Hf Hf O O Hf Hf O O Hf Hf O Hf O O Hf O O O O O O O O Hf O Hf O Hf O O O O O O Hf O O O Hf Hf Hf In Nb O In O O O In O Nb O O O In O O Nb O O O O O Nb O", "tags": "001110000111110001010111100110010101011101101011111100110110000000000011112222222112121111212222121111112121222222222121111222211122121211112111111111111111111111111111", "positions_angstrom": [[10.264, 2.8, 5.659], [2.263, 7.018, 7.203], [4.43, 3.794, 10.642], [8.875, 1.177, 10.973], [3.611, 6.914, 11.205], [3.798, 2.827, 8.448], [10.419, 5.594, 7.699], [8.931, 3.667, 6.168], [3.517, 6.931, 6.2], [3.877, 6.128, 12.609], [4.641, 1.12, 10.334], [3.709, 2.464, 10.023], [6.594, 3.677, 11.952], [8.887, 1.775, 14.901], [2.628, 7.058, 8.784], [5.298, 7.05, 8.024], [6.586, 6.3, 8.616], [10.317, 0.392, 10.951], [7.691, 7.498, 8.681], [9.063, 6.415, 10.852], [1.378, 5.684, 7.02], [2.171, 1.097, 14.379], [8.141, 0.827, 13.737], [9.145, 2.524, 10.138], [1.884, 9.956, 14.143], [4.754, 1.205, 6.507], [3.985, 2.627, 6.844], [7.49, 0.467, 10.418], [1.174, 2.054, 13.559], [5.816, 10.239, 8.477], [1.142, 0.468, 6.289], [3.008, 4.849, 12.929], [9.658, 3.0, 8.729], [3.761, 1.464, 14.079], [2.437, 2.69, 6.295], [2.248, 2.353, 10.636], [10.167, 6.987, 8.475], [6.038, 3.889, 10.441], [6.455, 2.608, 9.465], [6.507, 0.9, 13.779], [7.506, 3.908, 5.381], [1.572, 8.667, 10.784], [6.12, 0.957, 9.636], [3.308, 9.922, 7.599], [9.819, 10.469, 18.474], [5.055, 7.336, 6.437], [0.408, 9.615, 10.125], [9.055, 7.4, 9.562], [6.408, 5.418, 9.983], [8.699, 9.856, 13.546], [9.488, 8.854, 10.019], [10.329, 6.109, 11.863], [1.452, 8.335, 6.695], [1.031, 9.946, 8.696], [2.254, 7.219, 10.368], [7.949, 4.988, 13.674], [5.306, 8.948, 6.213], [1.167, 6.116, 10.887], [5.469, 5.896, 12.854], [5.923, 6.235, 5.571], [10.247, 4.506, 8.881], [1.723, 9.815, 7.274], [6.281, 4.722, 6.142], [6.855, 5.044, 7.632], [4.933, 3.802, 6.214], [8.547, 2.899, 7.55], [9.44, 5.187, 6.477], [0.447, 2.175, 8.144], [0.943, 2.064, 6.574], [4.836, 10.209, 7.172], [5.125, 0.694, 14.616], [6.442, 4.65, 13.248], [6.189, 6.111, 16.366], [9.446, 3.775, 14.214], [0.694, 6.316, 24.525], [0.688, 8.757, 24.586], [9.443, 2.369, 24.164], [2.439, 6.365, 22.566], [4.189, 6.314, 24.523], [2.44, 1.117, 22.582], [2.439, 7.611, 24.155], [9.601, 1.218, 16.836], [1.707, 8.971, 18.153], [9.44, 9.09, 22.773], [7.192, 8.035, 20.697], [5.942, 2.369, 24.164], [4.125, 10.379, 20.98], [6.033, 1.745, 17.893], [3.956, 8.034, 16.554], [2.544, 9.352, 19.863], [5.937, 6.369, 22.565], [7.754, 0.026, 20.949], [0.692, 4.952, 23.048], [2.44, 3.835, 22.767], [7.691, 8.758, 24.588], [0.691, 3.514, 24.583], [5.273, 2.606, 19.761], [9.44, 7.613, 24.156], [8.578, 4.256, 16.073], [0.511, 4.436, 15.076], [6.163, 10.473, 18.689], [2.37, 7.317, 20.105], [4.299, 5.638, 18.542], [8.481, 6.705, 20.347], [4.19, 10.204, 23.064], [0.876, 10.174, 20.868], [9.443, 6.365, 22.569], [0.083, 3.867, 19.225], [7.692, 10.205, 23.066], [5.942, 3.84, 22.769], [7.692, 1.072, 24.541], [2.441, 2.367, 24.164], [0.69, 10.204, 23.065], [9.444, 3.835, 22.765], [7.694, 4.952, 23.046], [0.694, 1.07, 24.541], [4.188, 8.756, 24.584], [9.574, 0.53, 20.415], [4.192, 1.07, 24.54], [5.482, 1.022, 16.135], [4.098, 4.874, 20.872], [4.141, 2.975, 17.129], [2.22, 3.231, 19.518], [5.942, 9.094, 22.777], [7.694, 3.514, 24.579], [5.941, 1.121, 22.582], [5.94, 7.612, 24.155], [9.742, 7.814, 19.342], [10.378, 8.62, 17.653], [9.097, 5.12, 18.734], [4.19, 4.951, 23.048], [2.439, 9.09, 22.773], [7.483, 4.921, 20.871], [9.441, 1.116, 22.583], [0.399, 2.634, 17.593], [7.689, 6.317, 24.519], [0.798, 5.034, 20.787], [2.42, 2.138, 17.673], [3.481, 5.307, 15.855], [1.906, 1.217, 15.983], [4.19, 3.512, 24.58], [5.164, 7.272, 17.964], [6.014, 9.604, 20.409], [5.84, 4.568, 19.766], [1.465, 5.802, 16.155], [8.068, 5.618, 17.148], [9.725, 2.415, 20.13], [3.462, 1.945, 20.698], [9.207, 7.008, 16.695], [8.626, 1.755, 12.47], [4.599, 9.647, 14.509], [10.33, 8.826, 14.237], [10.333, 4.531, 12.393], [2.485, 5.555, 19.954], [7.963, 1.785, 17.611], [1.287, 7.833, 15.678], [9.87, 9.839, 16.05], [1.716, 3.519, 12.187], [5.728, 3.92, 14.576], [2.93, 0.722, 18.89], [3.144, 8.542, 14.98], [1.506, 5.346, 18.222], [6.919, 6.445, 18.764], [3.4, 7.25, 13.741], [10.428, 7.154, 13.068], [6.377, 3.988, 17.815], [5.03, 4.49, 16.24], [4.568, 8.435, 19.412]]}, "run_times": ["melt and quench of 2 cells with the learned potential PET-MAD, 64 runs (168 atoms): 4,223 to 6,777 s each on 4 vCPUs (AMD EPYC).", "r²SCAN relaxation, 127 runs (168 atoms): 143 to 1,041 s each on 16 vCPUs (AMD EPYC, Intel Xeon).", "HSE06 single point, 4 runs (168 atoms): 606 to 761 s each on 16 vCPUs (AMD EPYC, Intel Xeon)."]}